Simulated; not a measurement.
{"formula": "NiCo(PO4)2", "space_group": "P2_1/m", "property": "electric field gradients and quadrupole couplings", "method": {"name": "r²SCAN+U (U = 2.4 eV on Ni and 2.3 eV on Co)", "program": "our DFT code", "known_error": "In our tests on 74 crystals, none a known magnet or with a U, 83 quadrupole couplings lay typically 10% from the measured ones, but small ones can be far off, and in four salts with nearly degenerate d orbitals Fe's Mössbauer splittings were mostly 1.6 to 3 times too large."}, "notes": ["The gradients are for atoms at rest. Vzz is the tensor's principal value of largest size. A coupling is the size of eQVzz/h, for the isotope's tabulated quadrupole moment Q (Stone, IAEA, INDC(NDS)-0833, 2021). A site's number counts its element's sites in the structure's order.", "The gradient at Ni is less sure than the known error says. In our repeats of gradients over 0.3 × 10²¹ V/m² that passed our other checks, our DFT code's and VASP's sizes differed by over a quarter at 17 of 48 sites of Ni and 12 of 44 of Ir, against 4% of all others.", "The gradients are those of the magnetic state, whose order, uneven filling of the orbitals or slight distortion can give a site a gradient or an asymmetry that the structure's symmetry forbids. Where it makes a site's atoms differ, the largest is given. An NQR line leaves out the hyperfine field of that order, which would split it.", "The remaining notes are on the crystal's structure and ground state.", "In our tests on oxides, the gap in r²SCAN with a U missed measured ones by 0.5 eV on average, and was about as often too wide as too narrow.", "r²SCAN+U can choose the wrong magnetic order, or give one to a crystal that really has none."], "caution": "Some of these results are doubtful; see the notes after them.", "structure": {"cell": {"a": 4.686, "b": 5.701, "c": 9.683, "beta": 91.11}, "sites": [["Ni", "2e", 0.0668, 0.25, 0.2204], ["Co", "2e", 0.4326, 0.25, 0.7243], ["P", "2e", 0.6062, 0.25, 0.4041], ["P", "2e", 0.8932, 0.25, 0.911], ["O", "2e", 0.2115, 0.25, 0.8915], ["O", "2e", 0.2821, 0.25, 0.3836], ["O", "2e", 0.6666, 0.25, 0.558], ["O", "2e", 0.8249, 0.25, 0.0648], ["O", "4f", 0.2466, 0.5395, 0.6699], ["O", "4f", 0.2628, 0.542, 0.1642]], "relaxed_in": "r²SCAN+U (U = 2.4 eV on Ni and 2.3 eV on Co)", "starting_structure": "a calculated one from the Alexandria database"}, "values": {"sites": {"Ni": {"Vzz_1e21_V_per_m2": 1.77, "asymmetry": 0.4, "isotope": "61Ni", "quadrupole_coupling_size_MHz": 6.94, "highest_NQR_line_MHz": 3.56}, "Co": {"Vzz_1e21_V_per_m2": 17.9, "asymmetry": 0.59, "Vzz_axis": "along b", "isotope": "59Co", "quadrupole_coupling_size_MHz": 182, "highest_NQR_line_MHz": 37.6}, "P1": {"Vzz_1e21_V_per_m2": -1.96, "asymmetry": 0.76}, "P2": {"Vzz_1e21_V_per_m2": 2.07, "asymmetry": 0.63}, "O1": {"Vzz_1e21_V_per_m2": 8.57, "asymmetry": 0.25, "isotope": "17O", "quadrupole_coupling_size_MHz": 5.3, "highest_NQR_line_MHz": 1.57}, "O2": {"Vzz_1e21_V_per_m2": 10.8, "asymmetry": 0.89, "isotope": "17O", "quadrupole_coupling_size_MHz": 6.7, "highest_NQR_line_MHz": 1.81}, "O3": {"Vzz_1e21_V_per_m2": 8.9, "asymmetry": 0.42, "isotope": "17O", "quadrupole_coupling_size_MHz": 5.51, "highest_NQR_line_MHz": 1.6}, "O4": {"Vzz_1e21_V_per_m2": 10.9, "asymmetry": 0.79, "isotope": "17O", "quadrupole_coupling_size_MHz": 6.73, "highest_NQR_line_MHz": 1.84}, "O5": {"Vzz_1e21_V_per_m2": -8.04, "asymmetry": 0.93, "isotope": "17O", "quadrupole_coupling_size_MHz": 4.98, "highest_NQR_line_MHz": 1.33}, "O6": {"Vzz_1e21_V_per_m2": -10.1, "asymmetry": 0.57, "isotope": "17O", "quadrupole_coupling_size_MHz": 6.27, "highest_NQR_line_MHz": 1.78}}}, "ground_state": {"method": "r²SCAN+U", "program": "our DFT code", "energy_above_hull_meV_per_atom": 103, "magnetic_order": "antiferromagnetic", "kind_of_order_is_decided_in_this_method": false}, "notes_on_the_results": {"notes": ["By Löwdin's projections, Co's d orbitals hold 6.83 electrons, and dxy + dx²−y² − (dxz + dyz)/2 − dz² is +0.64, with z along the axis of Vzz. These counts move charge from anions to cations, so they compare only between sites with like neighbours, and to about 0.03 electron. A positive imbalance makes Vzz more positive, but uneven p orbitals, which aren't counted, often outweigh it.", "Where the asymmetry is near 1, Vzz's sign and axis say little.", "The remaining notes are on the crystal's structure and ground state.", "Against the structure on which the magnetic orders were first compared, the lowest one's relaxation strains the crystal by up to 1.8% and shifts atoms by up to 0.10 Å.", "The electrons with a U may settle in several states, and this is the lowest that a search found in this cell."]}, "run_times": {"this_property": ["Our DFT code, r²SCAN+U single point with electric field gradients (48 atoms, 96 k-points, spin-polarised): 80 s on 16 vCPUs (AMD EPYC).", "Our DFT code, r²SCAN+U single point (48 atoms, 96 k-points, spin-polarised): 2.0 min on 16 vCPUs (AMD EPYC).", "Together these used 53 vCPU-minutes."]}}